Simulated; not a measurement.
{"formula": "Bi11Sb", "space_group": "Cm", "property": "Mössbauer parameters", "of": {"nucleus": "121Sb"}, "method": {"name": "r²SCAN+rVV10", "program": "dft", "known_error": "These runs use's own PAW data, which differ from the ground state's."}, "notes": ["The parameters are for atoms at rest. Velocities are for the γ ray of 37.13 keV. The coupling is eQVzz, for the ground level's tabulated quadrupole moment Q of −543 mb (Stone, IAEA, INDC(NDS)-0833, 2021).", "Spin–orbit coupling is left out, which can move the gradients at and beside Bi and Sb. In our tests it moved some heavy elements' by next to nothing, and Bi's in Bi₂Se₃ by over half."], "structure": {"cell": {"a": 7.796, "b": 13.516, "c": 8.413, "beta": 108.07}, "sites": [["Bi", "2a", 0, 0, 0], ["Bi", "2a", 0.241, 0, 0.6989], ["Bi", "2a", 0.5072, 0, 0.4966], ["Bi", "4b", 0.0036, 0.1657, 0.4954], ["Bi", "4b", 0.0097, 0.3365, 1.0012], ["Bi", "4b", 0.2393, 0.3322, 0.6989], ["Bi", "4b", 0.2403, 0.1665, 0.2012], ["Sb", "2a", 0.7399, 0, 0.197]], "relaxed_in": "r²SCAN+rVV10", "starting_structure": "a guess, made by putting other elements into another crystal's structure, and relaxing or resizing it with learned potentials"}, "values": {"sites": {"Sb": {"isomer_shift_mm_per_s": -2.39, "quadrupole_coupling_mm_per_s": 2.49, "Vzz_1e21_V_per_m2": -5.67, "asymmetry": 0.04, "Vzz_axis": "at 56° to its shortest bond (to Bi)"}}}, "ground_state": {"method": "r²SCAN+rVV10", "program": "dft", "energy_above_hull_meV_per_atom": null, "magnetic_order": "none"}, "notes_on_the_results": {"notes": ["By Löwdin's projections in the DFT code, Sb's valence shell holds 1.79 s and 3.25 p electrons, of which the p orbital along the axis of Vzz holds 1.14 electrons, and the two across it 1.06 each on average. These counts move charge from anions to cations, so they compare only between sites with like neighbours, and to about 0.03 electron. In our tests an imbalance of under 0.2 electron followed the gradient poorly. In a few test crystals an s electron was worth about −19 mm/s of shift, and a p electron +1.", "The isomer shift is against InSb, from the density at the nucleus by a straight line that is fitted to the measured shifts of 16 sites. How well it ranks similar crystals hasn't been tested."]}, "run_times": {"this_property": ["r²SCAN+rVV10 single point with electric field gradients (12 atoms, 8×8×8 k-mesh): 61 s on 16 vCPUs (Intel Xeon).", "r²SCAN+rVV10 single point with electric field gradients on a coarser k-mesh as a check (12 atoms, 240 k-points): 3.4 min on 4 vCPUs (Intel Xeon).", "r²SCAN+rVV10 single point (12 atoms, 100 k-points): 25 s on 16 vCPUs (AMD EPYC).", "Together these used 36 vCPU-minutes."]}}